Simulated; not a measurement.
{"formula": "Cs5NaBr6", "space_group": "C2/m", "property": "spin–orbit splittings at the band edges", "method": {"name": "r²SCAN with spin–orbit coupling", "program": "dft", "known_error": "In our tests on 11 semiconductors with no atom heavier than tellurium, r²SCAN's split-off energies were typically 5% under the measured ones (in Carrier and Wei, arXiv:cond-mat/0403409), while its gaps are usually too narrow, and its spin splittings have had only one test against measurement (Sakano et al., arXiv:1205.3005)."}, "notes": ["The bands, and so the gap, were made self-consistent with spin–orbit coupling, with no atom moved.", "The crystal has an inversion, which with time reversal keeps every level twofold, so no band's spins are split.", "The remaining notes are on the crystal's structure and ground state.", "The gap of a halide in r²SCAN+rVV10 is typically 25 to 35% too narrow, by our tests."], "caution": "Some of these results are doubtful; see the notes after them.", "structure": {"cell": {"a": 8.639, "b": 14.842, "c": 8.553, "beta": 109.68}, "sites": [["Cs", "2a", 0, 0, 0], ["Cs", "4g", 0, 0.3236, 0], ["Cs", "4h", 0, 0.1636, 0.5], ["Na", "2d", 0, 0.5, 0.5], ["Br", "4i", 0.2802, 0, 0.739], ["Br", "8j", 0.2237, 0.3502, 0.7261]], "relaxed_in": "r²SCAN+rVV10", "starting_structure": "a calculated one from the Alexandria database"}, "values": {"r²SCAN_gap_without_the_coupling_eV": 4.81, "r²SCAN_gap_with_the_coupling_eV": 4.65, "valence_top_at": "Γ", "conduction_bottom_at": "Γ", "valence_spin_splitting_meV": 0, "valence_spin_splitting_coefficient_α_eV_Å": 0, "conduction_spin_splitting_meV": 0, "conduction_spin_splitting_coefficient_α_eV_Å": 0}, "ground_state": {"method": "r²SCAN+rVV10", "program": "dft", "energy_above_hull_meV_per_atom": 70, "magnetic_order": "none"}, "notes_on_the_results": {"notes": ["Without the coupling, the valence edge at Γ has three levels within 27 meV. With it, the second pair of levels there lies 15 meV lower than the first, and the third 152 meV lower. The closest fit to one threefold level has a split-off energy of 144 meV. That doesn't count as a value, since without the coupling another level lies only 38 meV beyond them, and may be among those pairs.", "Without the coupling, the conduction edge isn't a threefold level that lies clear of the other bands, so it gets no split-off energy."]}, "run_times": {"this_property": ["r²SCAN single point (12 atoms, 3×3×3 k-mesh): 12 s on 4 vCPUs (Intel Xeon).", "r²SCAN single point (12 atoms, 100 k-points): 13 s on 16 vCPUs (Intel Xeon).", "r²SCAN single point with band energies, 2 runs (12 atoms, 3×3×3 k-mesh): 15 s (bands at 75 k-points) and 19 s (bands at 39 k-points) on 16 vCPUs (Intel Xeon).", "r²SCAN single point with band energies (12 atoms, 3×3×3 k-mesh, bands at 17 k-points): 23 s on 4 vCPUs (Intel Xeon).", "r²SCAN+SOC single point with band energies (12 atoms, 3×3×3 k-mesh, with a search for the band edges over many further k-points): 18 s on 16 vCPUs (Intel Xeon).", "Together these used 20 vCPU-minutes."]}}